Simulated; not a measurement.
{"formula": "HfTi3Sb2As2", "space_group": "P3m1", "property": "Mössbauer parameters", "of": {"nucleus": "121Sb"}, "method": {"name": "r²SCAN", "program": "dft", "known_error": "In our tests its isomer shifts missed 16 measured ones by 0.5 mm/s on average, and its quadrupole couplings missed 83 measured ones of various elements, three of them Sb's, by 10% in the median."}, "notes": ["The parameters are for atoms at rest. Velocities are for the γ ray of 37.13 keV. The coupling is eQVzz, for the ground level's tabulated quadrupole moment Q of −543 mb (Stone, IAEA, INDC(NDS)-0833, 2021). A site's number counts its element's sites in the structure's order.", "The isomer shift is against InSb, from the density at the nucleus by a straight line that is fitted to the measured shifts of 16 sites. In our tests that line put InSb itself at +0.47 mm/s, and not at zero. How well it ranks similar crystals hasn't been tested.", "Spin–orbit coupling is left out, which can move the gradients at and beside Hf and Sb. In our tests it moved some heavy elements' by next to nothing, and Bi's in Bi₂Se₃ by over half."], "structure": {"cell": {"a": 3.79, "c": 12.717}, "sites": [["Hf", "1a", 0, 0, 0], ["Ti", "1a", 0, 0, 0.2913], ["Ti", "1b", "1/3", "2/3", 0.4984], ["Ti", "1b", "1/3", "2/3", 0.78], ["Sb", "1a", 0, 0, 0.6393], ["Sb", "1b", "1/3", "2/3", 0.1514], ["As", "1c", "2/3", "1/3", 0.3949], ["As", "1c", "2/3", "1/3", 0.8827]], "relaxed_in": "r²SCAN", "starting_structure": "a calculated one from the Open Quantum Materials Database"}, "values": {"sites": {"Sb1": {"isomer_shift_mm_per_s": 1.08, "quadrupole_coupling_mm_per_s": 2.68, "Vzz_1e21_V_per_m2": -6.1, "asymmetry": 0, "Vzz_axis": "along c"}, "Sb2": {"isomer_shift_mm_per_s": 1.38, "quadrupole_coupling_mm_per_s": 1.81, "Vzz_1e21_V_per_m2": -4.14, "asymmetry": 0, "Vzz_axis": "along c"}}, "mean_isomer_shift_mm_per_s": 1.23}, "ground_state": {"method": "r²SCAN", "program": "dft", "energy_above_hull_meV_per_atom": 2, "magnetic_order": "none"}, "notes_on_the_results": {"notes": ["By Löwdin's projections, Sb1's valence shell holds 1.61 s and 3.77 p electrons, of which the p orbital along the axis of Vzz holds 1.30 electrons, and the two across it 1.23 each on average; Sb2's valence shell holds 1.55 s and 3.74 p electrons, of which the p orbital along the axis of Vzz holds 1.29 electrons, and the two across it 1.22 each on average. These counts move charge from anions to cations, so they compare only between sites with like neighbours, and to about 0.03 electron. In our tests an imbalance of under 0.2 electron followed the gradient poorly. In a few test crystals an s electron was worth about −19 mm/s of shift, and a p electron +1."]}, "run_times": {"this_property": ["r²SCAN single point with electric field gradients, 2 runs (8 atoms): 17 s (1,445 k-points) and 31 s (3,388 k-points) on 16 vCPUs (AMD EPYC).", "r²SCAN single point (8 atoms, 676 k-points): 27 s on 4 vCPUs (AMD EPYC).", "Together these used 15 vCPU-minutes."]}}